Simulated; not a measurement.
{"formula": "C15H15NO5", "space_group": "P-1", "property": "orbital make-up of the electronic states", "method": {"name": "r²SCAN+rVV10, with Löwdin's projections of the states", "program": "our DFT code", "known_error": "In our tests on 61 crystals, our DFT code and VASP agreed within 0.05 eV on a centre and 1 point on a share nine times in ten, but another choice of orbitals often changes a share by 10 to 60% of itself, and typically moves a centre by 0.1 eV, or by 0.3 for an early metal's d and 0.7 for a metal's p."}, "notes": ["Our DFT code projects the states on free atoms' orbitals, made orthogonal by Löwdin's method, and our own script averages over energy, so counts and shares are approximate.", "A shell's centre is the mean energy of the middle 80% of its filled states, over all its element's atoms, and its marks are the means around their 10% and 90% points. Its count includes its share of the bonds, so a formally empty shell has one too.", "Energies are from the valence-band top, and states are counted down to −12 eV. A shell may have gaps between its marks, so its centre is a mean and needn't be a level. Weight in a distant band can pull a mark far out, and the centre too.", "The shares of the highest filled and the lowest empty state are means over any states that are degenerate with them. Those within 0.3 eV can differ, since a flatter band nearby can outweigh that state.", "The rest of the states lies in shells that aren't named, such as most elements' outer s, or in no orbital, as between the atoms.", "The remaining notes are on the crystal's structure and ground state.", "In a crystal of molecules, the gap in r²SCAN+rVV10 was typically 35 to 45% narrower than by G₀W₀ in our tests."], "caution": "Some of these results are doubtful; see the notes after them.", "structure": {"cell": {"a": 7.185, "b": 8.877, "c": 11.063, "alpha": 67.62, "beta": 81.13, "gamma": 86.84}, "sites": [["C", "2i", 0.1097, 0.097, 0.0936], ["C", "2i", 0.1116, 0.1597, 0.558], ["C", "2i", 0.1585, 0.5029, 0.8188], ["C", "2i", 0.2266, 0.0652, 0.2019], ["C", "2i", 0.2981, 0.5987, 0.4221], ["C", "2i", 0.2832, 0.6892, 0.6083], ["C", "2i", 0.3218, 0.5077, 0.2355], ["C", "2i", 0.3217, 0.6329, 0.2829], ["C", "2i", 0.3325, 0.5428, 0.1016], ["C", "2i", 0.3311, 0.7967, 0.1931], ["C", "2i", 0.3271, 0.7148, 0.4677], ["C", "2i", 0.3469, 0.7042, 0.013], ["C", "2i", 0.3471, 0.8306, 0.0582], ["C", "2i", 0.3838, 0.1203, 0.6582], ["C", "2i", 0.4013, 0.8781, 0.369], ["H", "2i", 0.0446, -0.0132, 0.0983], ["H", "2i", 0, 0.182, 0.105], ["H", "2i", 0.0481, 0.2317, 0.6144], ["H", "2i", 0.0788, 0.2093, 0.4575], ["H", "2i", 0.0654, 0.0332, 0.6078], ["H", "2i", 0.0696, 0.5993, 0.8344], ["H", "2i", 0.0802, 0.3892, 0.8563], ["H", "2i", 0.1952, 0.1522, -0.0031], ["H", "2i", 0.2502, 0.4785, 0.4899], ["H", "2i", 0.2846, 0.489, 0.8657], ["H", "2i", 0.3136, 0.3821, 0.3043], ["H", "2i", 0.3304, 0.4434, 0.068], ["H", "2i", 0.3589, 0.7344, 0.9072], ["H", "2i", 0.3592, 0.954, -0.0136], ["H", "2i", 0.3609, 0.9744, 0.4067], ["O", "2i", 0.2319, 0.1633, 0.2547], ["O", "2i", 0.2116, 0.5393, 0.6804], ["O", "2i", 0.291, 0.0841, 0.766], ["O", "2i", 0.3025, 0.7907, 0.6544], ["O", "2i", 0.3136, 0.1663, 0.5448], ["N", "2i", 0.3223, 0.9187, 0.2465]], "relaxed_in": "r²SCAN+rVV10", "starting_structure": "a measured one from the Crystallography Open Database"}, "values": {"filled_shells": {"C 2p": {"electrons_per_atom": 2.6, "centre_eV": -5.22, "lower_mark_eV": -9.1, "upper_mark_eV": -1.6}, "H 1s": {"electrons_per_atom": 0.7, "centre_eV": -5.4, "lower_mark_eV": -9.2, "upper_mark_eV": -2.9}, "O 2p": {"electrons_per_atom": 4.4, "centre_eV": -3.87, "lower_mark_eV": -7.5, "upper_mark_eV": -1.1}, "N 2p": {"electrons_per_atom": 3.3, "centre_eV": -5.51, "lower_mark_eV": -10.7, "upper_mark_eV": -0.6}}, "shares_within_0.3_eV_of_the_valence_band_top_percent": {"C 2p": 65, "O 2p": 17, "N 2p": 14, "H 1s": 1, "the rest": 3}, "shares_within_0.3_eV_of_the_conduction_band_bottom_percent": {"C 2p": 81, "O 2p": 14, "H 1s": 1, "N 2p": 1, "the rest": 4}, "shares_of_the_highest_filled_state_percent": {"C 2p": 68, "O 2p": 16, "N 2p": 12, "H 1s": 1, "the rest": 3}, "shares_of_the_lowest_empty_state_percent": {"C 2p": 81, "O 2p": 14, "H 1s": 1, "N 2p": 1, "the rest": 4}}, "ground_state": {"method": "r²SCAN+rVV10", "program": "our DFT code", "energy_above_hull_meV_per_atom": 211, "magnetic_order": "none"}, "notes_on_the_results": {"notes": ["What a shell has below the lowest energy that is counted, as in the 2s bands of N, O and F, is left out, so its count can be short. That limit may run through a band here, so the marks and centres of N 2p may depend on it."]}, "run_times": {"this_property": ["Our DFT code, r²SCAN+rVV10 single point with density of states (72 atoms, 36 k-points, 336-point k-mesh for the density of states): 3.5 min on 16 vCPUs (Intel Xeon)."]}}